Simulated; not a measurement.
{"material": "amorphous Al₀.₅Sn₀.₅O₁.₀₇N₀.₄₆ on Si", "family": "amorphous insulators on silicon, germanium and other cubic channels", "design": {"channel": "Si", "host": "Al", "guest": "Sn", "share": 0.5, "nitrogen": 0.3}, "what": "one periodic stack of amorphous Al₀.₅Sn₀.₅O₁.₀₇N₀.₄₆ and Si(001), with two interfaces", "formula": "Al27Sn27N29O67Si88", "method": "A stack is periodic, with two abrupt interfaces on Si(001), and has no native oxide, interlayer, hydrogen or fixed charge. The insulator has just enough extra anions to take the electrons of the faces' cut bonds. The insulator was melted and quenched between the faces by the learned potential PET-MAD, with every mass set to 25 u, under restraints that keep the channel whole, its back bonds free of anions, the anions apart and the film unpolarised. Then r²SCAN relaxed it for up to about eight steps at one k-point, with the channel's inner planes held, and lined up the two sides by the potentials at their atoms. The insulator's edges are medians over 6 cells of the glass alone, which PET-MAD quenched and r²SCAN relaxed. They are from PBE0 with 1/ε∞ of exact exchange, in one snapshot of PET-MAD's zero-point and 300 K vibrations. The channel's edges are HSE06's at r²SCAN's lattice, with the valence edge raised as spin–orbit coupling raises r²SCAN's. The code is our DFT code, but for the channel's lattice and spin–orbit shift and the glass's ε∞, which are VASP's.", "check_against_measurements": {"summary": "This method failed its check, against internal photoemission from one group on 12 channels and photoemission from seven groups on silicon. Between channels, a change in the insulator's conduction edge over the channel's valence edge was 0.68 eV off (root mean square), where 0.5 was allowed and predicting no change gives 0.70. A change of insulator was 0.69 eV off for electrons, against 0.64, and 0.87 for holes, against 0.92. Without silica, both were about twice as far off as predicting no change. Against internal photoemission, the conduction edges of insulators other than silica lay 0.5 eV too low on silicon, on average, and 0.5 eV too high on germanium. Barriers for holes were 0.7 eV too high on average, and Al₂O₃'s and HfO₂'s on silicon 0.9 to 2.3 eV too high. Nine of the alloy channels weren't compared, SiGe among them. The channel's gap, which the barrier for electrons subtracts, is unchecked, as are the density, the permittivity and the bonds.", "properties": {}}, "caveats": ["The potential feels no long-range field, and it sets where the ions near the interface end up, and so the interface's dipole. Melting eight pairs again in r²SCAN moved their mean barriers by up to 0.7 eV, and the standard errors leave that out.", "A stack has a gap if r²SCAN gives it over 0.3 eV at its one k-point. The others are averaged in, and the mean is unsound if they are the majority.", "By our own rule, a cell is partly crystallised if its cations' strongest Bragg peak is over half a perfect crystal's. Glassy ones have 0.15 to 0.4 of it, and some lie between.", "The hybrid's gaps of these glasses can miss those of real films by about 2 eV either way. Silica's is 9.9 eV against a measured 8.9 (Afanas'ev and Stesmans, 2000)."], "against_photoemission": "This very pair wasn't compared. In the check's Al₂O₃ on Si, the insulator's conduction edge over the channel's valence edge is 1.37 eV below the median of 4 series of measurements (whose values span 0.6 eV), and the barrier for holes is 1.87 eV above the median of 6 series of measurements (whose values span 1.0 eV). In the check's Al₂Hf₂O₇ on Si, the insulator's conduction edge over the channel's valence edge is 0.76 eV below one group's measured value, and the barrier for holes is 1.77 eV above one group's measured value. In the check's AlLaO₃ on Si, the insulator's conduction edge over the channel's valence edge is within 0.1 eV of one group's measured value, and the barrier for holes is 0.36 eV above what follows from that group's gap of the insulator. Nitrogen moves the valence edge, and this design may miss by another amount.", "this_stack": {"electron_barrier_ev": null, "hole_barrier_ev": null, "r2scan_gap_at_one_k_point_ev": 0.032}, "mean_of_all_stacks": {"electron_barrier_ev": null, "hole_barrier_ev": null, "percent_with_a_gap": 10.0}, "partly_crystallised": false, "strongest_bragg_peak_of_the_cations": 0.233, "mean_atom_of_the_channel_faces": {"bonds_to_insulator_anions": 2.125, "bonds_to_insulator_cations": 0.125, "bonds_along_the_face": 0.0, "share_with_under_four_bonds": 0.0}, "largest_force_left_ev_angstrom": 0.133, "quench_ps": 14.1, "structure_from_learned_potential": {"lattice_angstrom": [[10.88, 0.0, 0.0], [0.0, 10.88, 0.0], [0.0, 0.0, 32.649]], "sites_fractional": [["Si", 0.995, 0.9679, 0.4164], ["Si", 0.2577, 0.3035, 0.4337], ["Si", 0.9656, 0.4796, 0.424], ["Si", 0.2779, 0.759, 0.417], ["Si", 0.4817, 0.9605, 0.4219], ["Si", 0.7586, 0.2651, 0.4209], ["Si", 0.4887, 0.4566, 0.4139], ["Si", 0.7693, 0.7698, 0.4178], ["Si", 0.1195, 0.3752, 0.3816], ["Si", 0.3941, 0.1027, 0.375], ["Si", 0.1358, 0.8666, 0.3734], ["Si", 0.3826, 0.6152, 0.3761], ["Si", 0.6368, 0.3688, 0.3716], ["Si", 0.8779, 0.1219, 0.3796], ["Si", 0.624, 0.8718, 0.3749], ["Si", 0.875, 0.624, 0.3769], ["Si", 0.9998, 0.2489, 0.3364], ["Si", 0.2503, 0.0014, 0.3336], ["Si", 0.0017, 0.7462, 0.3338], ["Si", 0.2455, 0.4973, 0.3358], ["Si", 0.5025, 0.2463, 0.3336], ["Si", 0.7506, 0.0028, 0.3352], ["Si", 0.4999, 0.7458, 0.3337], ["Si", 0.753, 0.5038, 0.3327], ["Si", 0.125, 0.125, 0.2916], ["Si", 0.375, 0.375, 0.2916], ["Si", 0.125, 0.625, 0.2916], ["Si", 0.375, 0.875, 0.2916], ["Si", 0.625, 0.125, 0.2916], ["Si", 0.875, 0.375, 0.2916], ["Si", 0.625, 0.625, 0.2916], ["Si", 0.875, 0.875, 0.2916], ["Si", 0.0, 0.0, 0.2499], ["Si", 0.25, 0.25, 0.2499], ["Si", 0.0, 0.5, 0.2499], ["Si", 0.25, 0.75, 0.2499], ["Si", 0.5, 0.0, 0.2499], ["Si", 0.75, 0.25, 0.2499], ["Si", 0.5, 0.5, 0.2499], ["Si", 0.75, 0.75, 0.2499], ["Si", 0.125, 0.375, 0.2083], ["Si", 0.375, 0.125, 0.2083], ["Si", 0.125, 0.875, 0.2083], ["Si", 0.375, 0.625, 0.2083], ["Si", 0.625, 0.375, 0.2083], ["Si", 0.875, 0.125, 0.2083], ["Si", 0.625, 0.875, 0.2083], ["Si", 0.875, 0.625, 0.2083], ["Si", 0.0, 0.25, 0.1666], ["Si", 0.25, 0.0, 0.1666], ["Si", 0.0, 0.75, 0.1666], ["Si", 0.25, 0.5, 0.1666], ["Si", 0.5, 0.25, 0.1666], ["Si", 0.75, 0.0, 0.1666], ["Si", 0.5, 0.75, 0.1666], ["Si", 0.75, 0.5, 0.1666], ["Si", 0.125, 0.125, 0.125], ["Si", 0.375, 0.375, 0.125], ["Si", 0.125, 0.625, 0.125], ["Si", 0.375, 0.875, 0.125], ["Si", 0.625, 0.125, 0.125], ["Si", 0.875, 0.375, 0.125], ["Si", 0.625, 0.625, 0.125], ["Si", 0.875, 0.875, 0.125], ["Si", 0.9995, 0.0049, 0.082], ["Si", 0.2566, 0.245, 0.0847], ["Si", 0.9996, 0.5001, 0.0846], ["Si", 0.2504, 0.7537, 0.0826], ["Si", 0.5002, 0.9964, 0.0819], ["Si", 0.7505, 0.2526, 0.0818], ["Si", 0.496, 0.5001, 0.0809], ["Si", 0.7462, 0.7536, 0.083], ["Si", 0.1253, 0.3678, 0.0476], ["Si", 0.3826, 0.1285, 0.0409], ["Si", 0.1329, 0.8849, 0.0408], ["Si", 0.3676, 0.6284, 0.0393], ["Si", 0.6272, 0.3771, 0.0391], ["Si", 0.8761, 0.1313, 0.0386], ["Si", 0.6228, 0.874, 0.038], ["Si", 0.8857, 0.6367, 0.0445], ["Si", 0.0313, 0.2358, 0.9986], ["Si", 0.2412, 0.0273, 0.9965], ["Si", 0.9749, 0.7932, 0.0016], ["Si", 0.2224, 0.5009, 0.0027], ["Si", 0.5337, 0.2203, 0.9955], ["Si", 0.7531, 0.0026, 0.9945], ["Si", 0.5213, 0.723, 0.9946], ["Si", 0.7504, 0.5266, 0.0038], ["Al", 0.196, 0.0637, 0.485], ["Al", 0.5497, 0.3152, 0.5776], ["Sn", 0.1479, 0.2214, 0.6474], ["Al", 0.7034, 0.9933, 0.8978], ["O", 0.0109, 0.3122, 0.9572], ["Sn", 0.9181, 0.9066, 0.4946], ["Sn", 0.9812, 0.7648, 0.7657], ["Sn", 0.2087, 0.9748, 0.8972], ["Al", 0.4637, 0.1242, 0.6489], ["Al", 0.626, 0.8718, 0.6715], ["Sn", 0.6379, 0.3447, 0.8616], ["O", 0.4958, 0.4481, 0.8297], ["N", 0.128, 0.9517, 0.6113], ["O", 0.253, 0.6474, 0.9082], ["O", 0.6794, 0.8423, 0.8767], ["O", 0.9072, 0.1217, 0.5993], ["O", 0.5369, 0.6733, 0.5239], ["Sn", 0.6983, 0.8456, 0.5829], ["Al", 0.9141, 0.267, 0.6914], ["O", 0.7731, 0.6822, 0.547], ["O", 0.4152, 0.5637, 0.6117], ["Sn", 0.1476, 0.6, 0.4978], ["N", 0.7157, 0.1533, 0.7662], ["N", 0.0958, 0.8328, 0.876], ["N", 0.1262, 0.4664, 0.7419], ["N", 0.8695, 0.8808, 0.4315], ["Sn", 0.1986, 0.8437, 0.5635], ["Al", 0.9865, 0.4691, 0.9476], ["O", 0.2856, 0.9655, 0.5202], ["Sn", 0.2522, 0.594, 0.7565], ["Al", 0.6401, 0.093, 0.815], ["Al", 0.4142, 0.6629, 0.9105], ["Sn", 0.7922, 0.461, 0.568], ["Sn", 0.6636, 0.0964, 0.5049], ["Sn", 0.4437, 0.8517, 0.5055], ["O", 0.4879, 0.5153, 0.9172], ["N", 0.5077, 0.2214, 0.6944], ["Sn", 0.0999, 0.3055, 0.7753], ["N", 0.1638, 0.7647, 0.7727], ["O", 0.2701, 0.2718, 0.8155], ["N", 0.0074, 0.1029, 0.7802], ["Al", 0.4218, 0.3222, 0.8039], ["O", 0.6296, 0.6537, 0.7965], ["N", 0.8203, 0.4844, 0.9588], ["Al", 0.3486, 0.2723, 0.7155], ["Al", 0.5719, 0.5757, 0.6289], ["O", 0.9024, 0.6321, 0.8023], ["O", 0.9417, 0.3588, 0.5595], ["O", 0.5375, 0.0072, 0.8983], ["O", 0.5329, 0.0079, 0.4662], ["O", 0.5407, 0.2213, 0.8233], ["O", 0.2632, 0.3447, 0.6753], ["O", 0.565, 0.5145, 0.6797], ["Al", 0.0932, 0.7016, 0.9148], ["O", 0.8638, 0.371, 0.4324], ["N", 0.6631, 0.2339, 0.4603], ["O", 0.0176, 0.7682, 0.9554], ["Sn", 0.2517, 0.3229, 0.5322], ["O", 0.4621, 0.757, 0.9504], ["O", 0.7366, 0.9422, 0.6358], ["N", 0.0094, 0.1174, 0.6785], ["O", 0.0613, 0.7302, 0.537], ["O", 0.6474, 0.2568, 0.5383], ["O", 0.4333, 0.6284, 0.7636], ["Sn", 0.1029, 0.0302, 0.7293], ["Al", 0.4735, 0.6065, 0.8191], ["O", 0.7483, 0.2557, 0.6861], ["Sn", 0.7544, 0.7421, 0.8315], ["O", 0.2689, 0.6012, 0.6929], ["O", 0.6461, 0.751, 0.7075], ["O", 0.635, 0.1112, 0.9953], ["N", 0.641, 0.6264, 0.9827], ["N", 0.7684, 0.0929, 0.8563], ["Al", 0.6161, 0.3625, 0.6911], ["O", 0.4829, 0.712, 0.8628], ["O", 0.8904, 0.8356, 0.593], ["O", 0.7678, 0.9984, 0.9451], ["O", 0.4787, 0.9567, 0.6566], ["O", 0.7091, 0.7079, 0.458], ["O", 0.2955, 0.7705, 0.6198], ["Sn", 0.8238, 0.996, 0.7512], ["O", 0.9974, 0.5367, 0.4689], ["O", 0.15, 0.3034, 0.5939], ["N", 0.3845, 0.8499, 0.4418], ["O", 0.2334, 0.3947, 0.4725], ["O", 0.4018, 0.3674, 0.7538], ["O", 0.3171, 0.1274, 0.8848], ["Al", 0.7754, 0.3192, 0.7678], ["N", 0.0277, 0.548, 0.8966], ["N", 0.0656, 0.9862, 0.4624], ["N", 0.9534, 0.8939, 0.7171], ["O", 0.2712, 0.1601, 0.4478], ["Al", 0.3959, 0.382, 0.9325], ["N", 0.643, 0.4423, 0.6028], ["O", 0.274, 0.3594, 0.8949], ["O", 0.5385, 0.4768, 0.4599], ["O", 0.6723, 0.4243, 0.7404], ["Sn", 0.3946, 0.5675, 0.5489], ["N", 0.7641, 0.5912, 0.8697], ["Sn", 0.9407, 0.0483, 0.8371], ["O", 0.1016, 0.5469, 0.9775], ["O", 0.8649, 0.8914, 0.0036], ["N", 0.0619, 0.3727, 0.8352], ["Al", 0.4258, 0.0964, 0.9237], ["O", 0.339, 0.8967, 0.8561], ["O", 0.7153, 0.4765, 0.5115], ["Al", 0.9262, 0.7051, 0.5651], ["Al", 0.5114, 0.8852, 0.8587], ["Al", 0.6445, 0.1422, 0.7144], ["Al", 0.6802, 0.6341, 0.5033], ["O", 0.9392, 0.5624, 0.5896], ["Al", 0.6024, 0.3633, 0.4942], ["Sn", 0.5967, 0.6042, 0.7361], ["O", 0.5005, 0.1938, 0.6048], ["Sn", 0.9114, 0.4907, 0.8453], ["Sn", 0.1876, 0.4949, 0.8654], ["N", 0.6043, 0.9342, 0.5367], ["N", 0.476, 0.2412, 0.9475], ["Sn", 0.9755, 0.1814, 0.5481], ["O", 0.2373, 0.9229, 0.7099], ["O", 0.2994, 0.1135, 0.6513], ["N", 0.2868, 0.5955, 0.8239], ["O", 0.6771, 0.987, 0.7095], ["N", 0.1911, 0.4974, 0.548], ["N", 0.4397, 0.3831, 0.5374], ["Al", 0.1508, 0.466, 0.6848], ["O", 0.1878, 0.6819, 0.4466], ["O", 0.9198, 0.3141, 0.7433], ["Sn", 0.9409, 0.9753, 0.6341], ["O", 0.1268, 0.1246, 0.9882], ["N", 0.3068, 0.9928, 0.951], ["O", 0.615, 0.7342, 0.6246], ["O", 0.5673, 0.9515, 0.8134], ["Sn", 0.2802, 0.9263, 0.6524], ["O", 0.3213, 0.4298, 0.9759], ["O", 0.3913, 0.3393, 0.4141], ["O", 0.1489, 0.5359, 0.6326], ["O", 0.7834, 0.3734, 0.8182], ["Sn", 0.6851, 0.5652, 0.924], ["Al", 0.0749, 0.4574, 0.5904], ["Sn", 0.2203, 0.7736, 0.8322], ["N", 0.3075, 0.7252, 0.5289], ["Al", 0.2854, 0.6205, 0.64], ["O", 0.8519, 0.0922, 0.511], ["O", 0.0196, 0.364, 0.6659], ["N", 0.1377, 0.1804, 0.5201], ["Al", 0.2099, 0.2305, 0.8636], ["N", 0.8644, 0.8799, 0.8023], ["O", 0.0911, 0.1084, 0.8711], ["O", 0.2119, 0.1897, 0.7353]]}, "structure_after_r2scan": {"lattice_angstrom": [[10.88, 0.0, 0.0], [0.0, 10.88, 0.0], [0.0, 0.0, 32.649]], "sites_fractional": [["Si", 0.9869, 0.9646, 0.4181], ["Si", 0.2472, 0.3082, 0.436], ["Si", 0.9629, 0.4876, 0.4216], ["Si", 0.2744, 0.7609, 0.4185], ["Si", 0.4716, 0.9692, 0.4226], ["Si", 0.7684, 0.264, 0.4176], ["Si", 0.4839, 0.4533, 0.4147], ["Si", 0.7567, 0.7718, 0.4182], ["Si", 0.1184, 0.3793, 0.3809], ["Si", 0.388, 0.1046, 0.3738], ["Si", 0.132, 0.8678, 0.3741], ["Si", 0.3811, 0.6165, 0.3769], ["Si", 0.6329, 0.368, 0.371], ["Si", 0.8803, 0.1204, 0.3767], ["Si", 0.6159, 0.8774, 0.3753], ["Si", 0.8667, 0.6289, 0.3765], ["Si", 0.0023, 0.2509, 0.3358], ["Si", 0.2472, 0.999, 0.333], ["Si", 0.9993, 0.7464, 0.3341], ["Si", 0.2462, 0.4981, 0.3359], ["Si", 0.5001, 0.2456, 0.3332], ["Si", 0.7484, 0.0011, 0.3347], ["Si", 0.4984, 0.7463, 0.334], ["Si", 0.7512, 0.5027, 0.3326], ["Si", 0.125, 0.125, 0.2916], ["Si", 0.375, 0.375, 0.2916], ["Si", 0.125, 0.625, 0.2916], ["Si", 0.375, 0.875, 0.2916], ["Si", 0.625, 0.125, 0.2916], ["Si", 0.875, 0.375, 0.2916], ["Si", 0.625, 0.625, 0.2916], ["Si", 0.875, 0.875, 0.2916], ["Si", 0.0, 0.0, 0.2499], ["Si", 0.25, 0.25, 0.2499], ["Si", 0.0, 0.5, 0.2499], ["Si", 0.25, 0.75, 0.2499], ["Si", 0.5, 0.0, 0.2499], ["Si", 0.75, 0.25, 0.2499], ["Si", 0.5, 0.5, 0.2499], ["Si", 0.75, 0.75, 0.2499], ["Si", 0.125, 0.375, 0.2083], ["Si", 0.375, 0.125, 0.2083], ["Si", 0.125, 0.875, 0.2083], ["Si", 0.375, 0.625, 0.2083], ["Si", 0.625, 0.375, 0.2083], ["Si", 0.875, 0.125, 0.2083], ["Si", 0.625, 0.875, 0.2083], ["Si", 0.875, 0.625, 0.2083], ["Si", 0.0, 0.25, 0.1666], ["Si", 0.25, 0.0, 0.1666], ["Si", 0.0, 0.75, 0.1666], ["Si", 0.25, 0.5, 0.1666], ["Si", 0.5, 0.25, 0.1666], ["Si", 0.75, 0.0, 0.1666], ["Si", 0.5, 0.75, 0.1666], ["Si", 0.75, 0.5, 0.1666], ["Si", 0.125, 0.125, 0.125], ["Si", 0.375, 0.375, 0.125], ["Si", 0.125, 0.625, 0.125], ["Si", 0.375, 0.875, 0.125], ["Si", 0.625, 0.125, 0.125], ["Si", 0.875, 0.375, 0.125], ["Si", 0.625, 0.625, 0.125], ["Si", 0.875, 0.875, 0.125], ["Si", 0.0044, 0.0038, 0.0832], ["Si", 0.2589, 0.2432, 0.0839], ["Si", 0.9944, 0.5067, 0.084], ["Si", 0.2473, 0.7536, 0.0819], ["Si", 0.4972, 0.9972, 0.0816], ["Si", 0.7467, 0.2563, 0.0824], ["Si", 0.4953, 0.4977, 0.081], ["Si", 0.743, 0.755, 0.0831], ["Si", 0.1156, 0.3622, 0.0498], ["Si", 0.385, 0.1264, 0.0379], ["Si", 0.1319, 0.8879, 0.0393], ["Si", 0.3578, 0.6181, 0.04], ["Si", 0.6252, 0.3761, 0.0379], ["Si", 0.9008, 0.1553, 0.0449], ["Si", 0.606, 0.8614, 0.0382], ["Si", 0.8798, 0.6459, 0.0424], ["Si", 0.0326, 0.2376, 0.9962], ["Si", 0.2395, 0.027, 0.9944], ["Si", 0.9624, 0.8149, 0.002], ["Si", 0.2127, 0.4934, 0.0026], ["Si", 0.5424, 0.214, 0.9941], ["Si", 0.7203, 0.9742, 0.989], ["Si", 0.5051, 0.712, 0.9953], ["Si", 0.7439, 0.5287, 0.0044], ["Al", 0.1742, 0.0734, 0.4876], ["Al", 0.5209, 0.3207, 0.5752], ["Sn", 0.1329, 0.2402, 0.6503], ["Al", 0.683, 0.9798, 0.8916], ["O", 0.0064, 0.3159, 0.956], ["Sn", 0.8959, 0.9146, 0.496], ["Sn", 0.9509, 0.7199, 0.7519], ["Sn", 0.193, 0.9802, 0.8938], ["Al", 0.4468, 0.1306, 0.6464], ["Al", 0.5863, 0.8737, 0.6692], ["Sn", 0.6226, 0.3529, 0.8595], ["O", 0.477, 0.4522, 0.8291], ["N", 0.0967, 0.9684, 0.6092], ["O", 0.236, 0.6529, 0.9101], ["O", 0.6618, 0.834, 0.8692], ["O", 0.8616, 0.1159, 0.6008], ["O", 0.5092, 0.6712, 0.5219], ["Sn", 0.6737, 0.8583, 0.5841], ["Al", 0.8959, 0.2815, 0.691], ["O", 0.7448, 0.6969, 0.5482], ["O", 0.3887, 0.5818, 0.6143], ["Sn", 0.1241, 0.6152, 0.4993], ["N", 0.704, 0.1462, 0.7633], ["N", 0.0754, 0.8381, 0.8753], ["N", 0.1142, 0.4665, 0.7429], ["N", 0.8585, 0.8822, 0.4317], ["Sn", 0.1731, 0.8555, 0.5647], ["Al", 0.9778, 0.4744, 0.9487], ["O", 0.2654, 0.9735, 0.5217], ["Sn", 0.2327, 0.602, 0.757], ["Al", 0.6253, 0.0952, 0.8122], ["Al", 0.3976, 0.6652, 0.9107], ["Sn", 0.7686, 0.4705, 0.5699], ["Sn", 0.6465, 0.1018, 0.5045], ["Sn", 0.4209, 0.8533, 0.5074], ["O", 0.4709, 0.5155, 0.9185], ["N", 0.4881, 0.2298, 0.6922], ["Sn", 0.0919, 0.3043, 0.7756], ["N", 0.1326, 0.7651, 0.7682], ["O", 0.2577, 0.2719, 0.8133], ["N", 0.0229, 0.1146, 0.7834], ["Al", 0.4081, 0.3248, 0.8022], ["O", 0.6148, 0.6542, 0.7963], ["N", 0.8123, 0.4855, 0.9595], ["Al", 0.331, 0.2848, 0.7136], ["Al", 0.5461, 0.5838, 0.6292], ["O", 0.906, 0.6278, 0.8113], ["O", 0.9106, 0.36, 0.5643], ["O", 0.5182, 0.0025, 0.8924], ["O", 0.5209, 0.0293, 0.4645], ["O", 0.5296, 0.2264, 0.8203], ["O", 0.2493, 0.3664, 0.6736], ["O", 0.5529, 0.5215, 0.6797], ["Al", 0.0762, 0.7107, 0.915], ["O", 0.867, 0.3736, 0.4291], ["N", 0.6806, 0.2326, 0.458], ["O", 0.9991, 0.7808, 0.9558], ["Sn", 0.2164, 0.3328, 0.5345], ["O", 0.4482, 0.7535, 0.9519], ["O", 0.6957, 0.9539, 0.6363], ["N", 0.9924, 0.1409, 0.6755], ["O", 0.0333, 0.7446, 0.5376], ["O", 0.6108, 0.2691, 0.532], ["O", 0.4167, 0.6325, 0.7632], ["Sn", 0.0616, 0.0422, 0.7271], ["Al", 0.4523, 0.6108, 0.8187], ["O", 0.7293, 0.2648, 0.6857], ["Sn", 0.7519, 0.729, 0.8299], ["O", 0.2423, 0.6162, 0.6935], ["O", 0.6256, 0.7611, 0.7087], ["O", 0.6653, 0.117, 0.9958], ["N", 0.6288, 0.6212, 0.9833], ["N", 0.7544, 0.0845, 0.8535], ["Al", 0.5964, 0.3687, 0.6927], ["O", 0.4598, 0.7154, 0.8622], ["O", 0.8617, 0.842, 0.5978], ["O", 0.7273, 0.9536, 0.9412], ["O", 0.4426, 0.9615, 0.654], ["O", 0.6928, 0.7126, 0.4582], ["O", 0.2628, 0.7861, 0.6198], ["Sn", 0.765, 0.9563, 0.7454], ["O", 0.9841, 0.5498, 0.4662], ["O", 0.1178, 0.3127, 0.5951], ["N", 0.3788, 0.8554, 0.4431], ["O", 0.2188, 0.401, 0.4736], ["O", 0.3901, 0.3738, 0.7523], ["O", 0.3004, 0.135, 0.8833], ["Al", 0.7621, 0.3135, 0.7674], ["N", 0.0138, 0.553, 0.8984], ["N", 0.0499, 0.988, 0.4644], ["N", 0.9092, 0.9242, 0.7052], ["O", 0.2526, 0.1661, 0.4509], ["Al", 0.3864, 0.3755, 0.9324], ["N", 0.6099, 0.4558, 0.5984], ["O", 0.2648, 0.3638, 0.8937], ["O", 0.5386, 0.4723, 0.4602], ["O", 0.6573, 0.4262, 0.7414], ["Sn", 0.3649, 0.5724, 0.5518], ["N", 0.7376, 0.5728, 0.8686], ["Sn", 0.9248, 0.0464, 0.8311], ["O", 0.092, 0.5487, 0.98], ["O", 0.8632, 0.9356, 0.0044], ["N", 0.0559, 0.3703, 0.8378], ["Al", 0.4128, 0.0951, 0.9203], ["O", 0.3143, 0.9015, 0.8497], ["O", 0.7172, 0.4884, 0.5105], ["Al", 0.8986, 0.7189, 0.5668], ["Al", 0.4871, 0.885, 0.8522], ["Al", 0.6244, 0.1489, 0.7131], ["Al", 0.6589, 0.6417, 0.504], ["O", 0.9129, 0.5733, 0.5895], ["Al", 0.6308, 0.3667, 0.4876], ["Sn", 0.5825, 0.6086, 0.7369], ["O", 0.502, 0.1903, 0.6026], ["Sn", 0.9, 0.4812, 0.8488], ["Sn", 0.1756, 0.5039, 0.867], ["N", 0.5807, 0.9382, 0.5354], ["N", 0.4759, 0.2333, 0.9468], ["Sn", 0.9545, 0.1817, 0.5555], ["O", 0.1951, 0.9354, 0.7067], ["O", 0.2817, 0.1308, 0.6449], ["N", 0.2653, 0.6061, 0.8237], ["O", 0.6205, 0.9901, 0.7082], ["N", 0.1549, 0.5078, 0.5482], ["N", 0.3911, 0.3887, 0.5469], ["Al", 0.129, 0.4811, 0.6855], ["O", 0.1848, 0.6861, 0.4483], ["O", 0.9065, 0.3155, 0.7436], ["Sn", 0.9092, 0.9834, 0.6406], ["O", 0.126, 0.1265, 0.9867], ["N", 0.2957, 0.9912, 0.9477], ["O", 0.5863, 0.7433, 0.6254], ["O", 0.5475, 0.9564, 0.8082], ["Sn", 0.2481, 0.9467, 0.6507], ["O", 0.3055, 0.4146, 0.9758], ["O", 0.3831, 0.3411, 0.4166], ["O", 0.1249, 0.5517, 0.6325], ["O", 0.7738, 0.3656, 0.8184], ["Sn", 0.6699, 0.5569, 0.925], ["Al", 0.0469, 0.4681, 0.5928], ["Sn", 0.1847, 0.7837, 0.8269], ["N", 0.282, 0.7326, 0.531], ["Al", 0.258, 0.6379, 0.6411], ["O", 0.8317, 0.0966, 0.5149], ["O", 0.9967, 0.3866, 0.6661], ["N", 0.1065, 0.1889, 0.5214], ["Al", 0.1888, 0.2375, 0.8618], ["N", 0.8484, 0.8648, 0.7936], ["O", 0.0722, 0.1104, 0.8697], ["O", 0.1934, 0.2012, 0.7289]]}, "definitions": "The barrier for holes is the channel's valence edge less the insulator's, and that for electrons is the insulator's conduction edge less the channel's. By our own rule, the glass's valence edge passes over one filled level for every 20 anions, which in oxides usually puts it 0.2 to 0.7 eV under the highest, and with nitrogen can put it further. Its conduction edge passes over up to as many empty levels that are spread over fewer than ten atoms.", "notes_on_the_results": {"why_null": "Most of this design's stacks have no gap, so charge can cross their interfaces and pin the line-up. The mean barriers are left null, as are those of each stack with no gap."}, "run_times": ["r²SCAN and HSE06 on the channel's crystal in our DFT code (8 atoms): 26 s on 16 vCPUs (Intel Xeon).", "melt, quench and vibrations of the glass with PET-MAD, 6 runs (121 atoms): 2,800 to 3,407 s each on 4 vCPUs (AMD EPYC).", "r²SCAN relaxation of the glass in our DFT code, 6 runs (121 atoms): 227 to 427 s each on 16 vCPUs (AMD EPYC).", "levels of the glass in our DFT code, once with HSE06 and twice with dielectric-dependent PBE0, 6 runs (121 atoms): 263 to 874 s each on 16 vCPUs (AMD EPYC, Intel Xeon).", "melt and quench of the insulator on the channel with PET-MAD, 10 runs (238 atoms): 907 to 1,417 s each on 16 vCPUs (AMD EPYC).", "r²SCAN relaxation of the stack in our DFT code, 10 runs (238 atoms): 168 to 496 s each on 16 vCPUs (AMD EPYC, Intel Xeon)."]}